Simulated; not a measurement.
{"formula": "SrLaSn6", "space_group": "R-3m", "property": "orbital make-up of the electronic states", "method": {"name": "r²SCAN, with Löwdin's projections of the states", "program": "our DFT code", "known_error": "In our tests on 61 crystals, our DFT code and VASP agreed within 0.05 eV on a centre and 1 point on a share nine times in ten, but another choice of orbitals often changes a share by 10 to 60% of itself, and typically moves a centre by 0.1 eV, or by 0.3 for an early metal's d and 0.7 for a metal's p."}, "notes": ["Our DFT code projects the states on free atoms' orbitals, made orthogonal by Löwdin's method, and our own script averages over energy, so counts and shares are approximate.", "A shell's centre is the mean energy of the middle 80% of its filled states, over all its element's atoms, and its marks are the means around their 10% and 90% points. Its count includes its share of the bonds, so a formally empty shell has one too.", "Energies are from the Fermi level, and states are counted down to −12 eV, or −17 for La 5d, Sn 5s and Sn 5p. A shell may have gaps between its marks, so its centre is a mean and needn't be a level. Weight in a distant band can pull a mark far out, and the centre too.", "Densities of states are of both spins, and are converged to about 5%, except beside narrow peaks and in dips. Those at the Fermi level are averaged over about 0.1 eV, so beside a steep edge they take in its tail.", "The rest of the states lies in shells that aren't named, such as most elements' outer s, or in no orbital, as between the atoms. Most metals' empty p shells aren't projected on, so their neighbours' counts and shares take in part of that weight.", "The empty d shell of Sr is projected on for the shares, and not for the counts.", "The d shells of Sr and La are wide enough to take in part of the neighbours' states, so their weight in the filled states and at the Fermi level can be too high.", "The f shell of La is empty in the free atom, so its count is mixed in from other states, and its weight in the filled states and at the Fermi level depends much on the projection.", "These states are calculated without spin–orbit coupling, which would split Sn 5p.", "The remaining notes are on the crystal's structure and ground state.", "r²SCAN puts grey tin, the reference for Sn, about 0.1 eV per atom too far below white tin, the metal (against the real difference in Mehl et al., arXiv:2010.07168). So a metal's formation energy can be about 0.1 eV too high for each Sn atom, as our fit to measured intermetallics also finds, with a wide scatter. That changes its energy above the hull only where elemental Sn is a competing phase."], "caution": "The crystal's structure or ground state is in some doubt; see the notes after the results.", "structure": {"cell": {"a": 6.902, "c": 33.135}, "sites": [["Sr", "6c", 0, 0, 0.2091], ["La", "6c", 0, 0, 0.372], ["Sn", "18h", 0.1474, 0.8526, 0.9581], ["Sn", "18h", 0.1595, 0.8405, 0.5416]], "relaxed_in": "r²SCAN", "starting_structure": "a calculated one, made by putting other elements into a structure from the Materials Project or the Crystallography Open Database and relaxing it with the learned potential PET-OMat"}, "values": {"filled_shells": {"La 5d": {"electrons_per_atom": 2.3, "centre_eV": -2.73, "lower_mark_eV": -7.3, "upper_mark_eV": -0.5}, "La 4f": {"electrons_per_atom": 0.2, "centre_eV": -1.21, "lower_mark_eV": -4.3, "upper_mark_eV": -0.1}, "Sn 5s": {"electrons_per_atom": 1.6, "centre_eV": -6.93, "lower_mark_eV": -9.7, "upper_mark_eV": -2.5}, "Sn 5p": {"electrons_per_atom": 2.6, "centre_eV": -2.76, "lower_mark_eV": -7.3, "upper_mark_eV": -0.6}}, "states_at_the_fermi_level_per_eV_per_atom": 0.52, "mean_states_per_eV_per_atom_in_ranges_from_the_fermi_level": {"−1.5 to 0 eV": 0.46, "−0.3 to 0 eV": 0.51, "0 to 0.3 eV": 0.47, "0 to 1.5 eV": 0.58}, "shares_at_the_fermi_level_percent": {"Sn 5p": 60, "La 5d": 13, "Sn 5s": 11, "Sr 4d": 7, "La 4f": 5, "the rest": 4}, "states_at_the_fermi_level_per_eV_per_atom_of_its_element": {"Sr 4d": 0.29, "La 5d": 0.53, "La 4f": 0.2, "Sn 5s": 0.079, "Sn 5p": 0.42}}, "ground_state": {"method": "r²SCAN", "program": "our DFT code", "energy_above_hull_meV_per_atom": 47, "magnetic_order": "none"}, "notes_on_the_results": {"notes": ["Within 1.5 eV of the Fermi level the density of states, per eV and atom and averaged over about 0.1 eV, is highest (0.75) at the upper end of that range. Within 1.5 eV of the Fermi level it is lowest (0.37) at −1.00 eV.", "The remaining notes are on the crystal's structure and ground state.", "Another structure of this formula, one from Alexandria in space group P4/mmm, lies 8 meV per atom below the crystal."]}, "run_times": {"this_property": ["Our DFT code, r²SCAN single point with density of states, 2 runs (16 atoms, 6×6×6 k-mesh, 11×11×11 k-mesh for the density of states): 74 to 93 s each on 16 vCPUs (Intel Xeon).", "Of these, the runs added for the analysis of the shells (methods run: r²SCAN) used 20 vCPU-minutes.", "Of these, the runs added for the analysis of the Fermi level (methods run: r²SCAN) used 25 vCPU-minutes.", "A calculation may also rest on runs that weren't added for it."]}}